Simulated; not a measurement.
{"formula": "Sr5PtIn2", "space_group": "Pbam", "property": "orbital make-up of the electronic states", "method": {"name": "r²SCAN, with Löwdin's projections of the states", "program": "our DFT code", "known_error": "In our tests on 61 crystals, our DFT code and VASP agreed within 0.05 eV on a centre and 1 point on a share nine times in ten, but another choice of orbitals often changes a share by 10 to 60% of itself, and typically moves a centre by 0.1 eV, or by 0.3 for an early metal's d and 0.7 for a metal's p."}, "notes": ["Our DFT code projects the states on free atoms' orbitals, made orthogonal by Löwdin's method, and our own script averages over energy, so counts and shares are approximate.", "A shell's centre is the mean energy of the middle 80% of its filled states, over all its element's atoms, and its marks are the means around their 10% and 90% points. Its count includes its share of the bonds, so a formally empty shell has one too.", "Energies are from the Fermi level, and states are counted down to −12 eV, or −17 for In 5s and In 5p. A shell may have gaps between its marks, so its centre is a mean and needn't be a level. Weight in a distant band can pull a mark far out, and the centre too.", "Densities of states are of both spins, and are converged to about 5%, except beside narrow peaks and in dips. Those at the Fermi level are averaged over about 0.1 eV, so beside a steep edge they take in its tail.", "The rest of the states lies in shells that aren't named, such as most elements' outer s, or in no orbital, as between the atoms. Most metals' empty p shells aren't projected on, so their neighbours' counts and shares take in part of that weight.", "The empty d shell of Sr is projected on for the shares, and not for the counts.", "The d shell of Sr is wide enough to take in part of the neighbours' states, so its weight at the Fermi level can be too high.", "These states are calculated without spin–orbit coupling, which would split In 5p and Pt 5d."], "caution": "The crystal's structure or ground state is in some doubt; see the notes after the results.", "structure": {"cell": {"a": 9.545, "b": 14.114, "c": 4.482}, "sites": [["Sr", "2a", 0, 0, 0], ["Sr", "4g", 0.1593, 0.3132, 0], ["Sr", "4h", 0.173, 0.583, 0.5], ["Pt", "2c", 0, 0.5, 0], ["In", "4h", 0.0468, 0.8223, 0.5]], "relaxed_in": "r²SCAN", "starting_structure": "a calculated one from the Alexandria database"}, "values": {"filled_shells": {"Pt 5d": {"electrons_per_atom": 9.6, "centre_eV": -3.01, "lower_mark_eV": -3.2, "upper_mark_eV": -2.9}, "In 5s": {"electrons_per_atom": 1.7, "centre_eV": -5.11, "lower_mark_eV": -5.7, "upper_mark_eV": -3.1}, "In 5p": {"electrons_per_atom": 3.2, "centre_eV": -0.93, "lower_mark_eV": -1.9, "upper_mark_eV": -0.2}}, "states_at_the_fermi_level_per_eV_per_atom": 0.51, "mean_states_per_eV_per_atom_in_ranges_from_the_fermi_level": {"−1.5 to 0 eV": 0.64, "−0.3 to 0 eV": 0.64, "0 to 0.3 eV": 0.74, "0 to 1.5 eV": 0.77}, "shares_at_the_fermi_level_percent": {"Sr 4d": 45, "In 5p": 43, "In 5s": 1, "Pt 5d": 1, "the rest": 10}, "states_at_the_fermi_level_per_eV_per_atom_of_its_element": {"Sr 4d": 0.37, "Pt 5d": 0.03, "In 5s": 0.02, "In 5p": 0.88}}, "ground_state": {"method": "r²SCAN", "program": "our DFT code", "energy_above_hull_meV_per_atom": 56, "magnetic_order": "ferromagnetic", "kind_of_order_is_decided_in_this_method": false}, "notes_on_the_results": {"notes": ["Within 1.5 eV of the Fermi level the density of states, per eV and atom and averaged over about 0.1 eV, is highest (1.00) at the upper end of that range. Within 1.5 eV of the Fermi level it is lowest (0.49) at −0.05 eV.", "The remaining notes are on the crystal's structure and ground state.", "The magnetic order is undecided, since the lowest states are too close to rank with confidence. DFT often gives a metal weak moments that the real one lacks, so this one's may not be real."]}, "run_times": {"this_property": ["Our DFT code, r²SCAN single point with density of states, 2 runs (16 atoms, 96 k-points, 525-point k-mesh for the density of states, spin-polarised): 2.5 to 2.6 min each on 16 vCPUs.", "Of these, the runs added for the analysis of the shells (methods run: r²SCAN) used 40 vCPU-minutes.", "Of these, the runs added for the analysis of the Fermi level (methods run: r²SCAN) used 41 vCPU-minutes.", "A calculation may also rest on runs that weren't added for it."]}}